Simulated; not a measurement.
{"formula": "YbIn3", "space_group": "Pm-3m", "property": "sound speeds, the Debye temperature, and rough estimates of the thermal conductivity", "method": {"name": "Christoffel's equation for sound, starting from the crystal as relaxed in rVV10", "program": "VASP 6.6.1", "run_in": "rVV10", "by_quantity": ["Debye temperature, longitudinal speed of sound, transverse speed of sound: rVV10, from the elastic constants"], "in_general": "The elastic constants, from strained cells in the ground state's own method, give the speeds and the Debye temperature. Cahill's model gives the conductivity of a glass, and Slack's formula a rough one for the crystal, with no scattering calculated and the anharmonicity guessed from Poisson's ratio. In our test on 51 measured crystals, with r²SCAN's elastic constants, Slack's was typically off by a factor of 2.6, either way. The ground state's own program gives the stresses. Our own scripts fit the elastic constants to them, and apply the published formulas."}, "structure": {"cell": {"a": 4.681}, "sites": [["Yb", "1a", 0, 0, 0], ["In", "3c", 0, 0.5, 0.5]], "relaxed_in": "rVV10", "starting_structure": "a measured one from the Crystallography Open Database"}, "values": {"longitudinal_sound_speed_of_a_polycrystal_in_km/s": 3.0, "shear_sound_speed_of_a_polycrystal_in_km/s": 1.73, "Debye_mean_of_the_sound_speeds_in_km/s": 1.91, "highest_sound_speed_in_any_direction_in_km/s": 3.12, "lowest_sound_speed_in_any_direction_in_km/s": 1.53, "acoustic_impedance_of_a_polycrystal_in_MRayl": 25.2, "Debye_temperature_from_the_elastic_constants_in_K": 193, "least_lattice_thermal_conductivity_at_300_K_by_Cahill's_model_in_W/(m_K)": 0.4, "lattice_thermal_conductivity_at_300_K_by_Slack's_formula_in_W/(m_K)": null}, "notes_on_the_results": {"notes": ["Sound, from the elastic constants by VASP's rVV10: in a polycrystal 3.00 km/s lengthwise and 1.73 in shear, from a bulk modulus of 42.3 GPa, a shear modulus of 25.0 GPa and a density of 8.38 g/cm³. Its acoustic impedance is 25.2 MRayl.", "The three waves' speeds in km/s are 2.85, 1.88 and 1.88 along a. Over all directions they range from 1.53 to 3.12.", "Debye temperature: 193 K, from a mean speed of 1.91 km/s, which is over the single crystal's directions and weights the slowest waves most.", "Cahill's model gives 0.40 W/(m K) at 300 K for the conductivity that its lattice would have as a glass, which is roughly the least that it could have.", "In rVV10 it is a metal, whose electrons carry and scatter heat, so Slack's estimate is left out."]}, "run_times": {"this_calculation": ["The learned potential PET-OMat, finite-difference Hessian to precondition DFT's relaxation, 2 runs (4 atoms): 1 s each on 4 vCPUs (Intel Xeon).", "VASP, rVV10 relaxation in a fixed cell for the elastic constants, 2 runs (4 atoms, 16×16×16 k-mesh, 1 step): 8.3 to 8.9 min each on 16 vCPUs.", "Together these used 4.6 vCPU-hours."]}}